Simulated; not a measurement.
{"formula": "Ba2Rh3PdBi4", "space_group": "P-4m2", "property": "orbital make-up of the electronic states", "method": {"name": "r²SCAN+rVV10, with Löwdin's projections of the states", "program": "our DFT code", "known_error": "In our tests on 61 crystals, our DFT code and VASP agreed within 0.05 eV on a centre and 1 point on a share nine times in ten, but another choice of orbitals often changes a share by 10 to 60% of itself, and typically moves a centre by 0.1 eV, or by 0.3 for an early metal's d and 0.7 for a metal's p."}, "notes": ["Our DFT code projects the states on free atoms' orbitals, made orthogonal by Löwdin's method, and our own script averages over energy, so counts and shares are approximate.", "A shell's centre is the mean energy of the middle 80% of its filled states, over all its element's atoms, and its marks are the means around their 10% and 90% points. Its count includes its share of the bonds, so a formally empty shell has one too.", "Energies are from the Fermi level, and states are counted down to −12 eV, or −17 for Ba 5p, Bi 6s and Bi 6p. A shell may have gaps between its marks, so its centre is a mean and needn't be a level. Weight in a distant band can pull a mark far out, and the centre too.", "Densities of states are of both spins, and are converged to about 5%, except beside narrow peaks and in dips. Those at the Fermi level are averaged over about 0.1 eV, so beside a steep edge they take in its tail.", "The rest of the states lies in shells that aren't named, such as most elements' outer s, or in no orbital, as between the atoms. Most metals' empty p shells aren't projected on, so their neighbours' counts and shares take in part of that weight.", "The empty d shell of Ba is projected on for the shares, and not for the counts.", "The d shell of Ba is wide enough to take in part of the neighbours' states, so its weight at the Fermi level can be too high.", "These states are calculated without spin–orbit coupling, which would split Ba 5p and Bi 6p."], "structure": {"cell": {"a": 4.859, "c": 10.585}, "sites": [["Ba", "2g", 0, 0.5, 0.246], ["Rh", "1a", 0, 0, 0], ["Rh", "2g", 0, 0.5, 0.6213], ["Pd", "1b", 0.5, 0.5, 0], ["Bi", "1c", 0.5, 0.5, 0.5], ["Bi", "1d", 0, 0, 0.5], ["Bi", "2g", 0, 0.5, 0.8768]], "relaxed_in": "r²SCAN+rVV10", "starting_structure": "a calculated one from the Alexandria database"}, "values": {"filled_shells": {"Ba 5p": {"electrons_per_atom": 6.0, "centre_eV": -13.54, "lower_mark_eV": -13.8, "upper_mark_eV": -12.6}, "Rh 4d": {"electrons_per_atom": 8.6, "centre_eV": -2.03, "lower_mark_eV": -3.7, "upper_mark_eV": -0.7}, "Pd 4d": {"electrons_per_atom": 9.4, "centre_eV": -3.0, "lower_mark_eV": -4.2, "upper_mark_eV": -1.7}, "Bi 6s": {"electrons_per_atom": 1.7, "centre_eV": -11.21, "lower_mark_eV": -12.4, "upper_mark_eV": -7.2}, "Bi 6p": {"electrons_per_atom": 3.5, "centre_eV": -3.12, "lower_mark_eV": -5.1, "upper_mark_eV": -0.6}}, "states_at_the_fermi_level_per_eV_per_atom": 0.63, "mean_states_per_eV_per_atom_in_ranges_from_the_fermi_level": {"−1.5 to 0 eV": 0.79, "−0.3 to 0 eV": 0.69, "0 to 0.3 eV": 0.57, "0 to 1.5 eV": 0.44}, "shares_at_the_fermi_level_percent": {"Rh 4d": 37, "Bi 6p": 33, "Ba 5d": 16, "Pd 4d": 5, "Bi 6s": 3, "the rest": 6}, "states_at_the_fermi_level_per_eV_per_atom_of_its_element": {"Ba 5d": 0.49, "Rh 4d": 0.78, "Pd 4d": 0.34, "Bi 6s": 0.048, "Bi 6p": 0.52}}, "ground_state": {"method": "r²SCAN+rVV10", "program": "our DFT code", "energy_above_hull_meV_per_atom": 21, "magnetic_order": "none"}, "notes_on_the_results": {"notes": ["Within 1.5 eV of the Fermi level the density of states, per eV and atom and averaged over about 0.1 eV, is highest (1.41) at the lower end of that range. Within 1.5 eV of the Fermi level it is lowest (0.29) at +1.25 eV."]}, "run_times": {"this_property": ["Our DFT code, r²SCAN+rVV10 single point with density of states, 2 runs (10 atoms, 196 k-points, 1,372-point k-mesh for the density of states): 40 to 45 s each on 16 vCPUs (AMD EPYC).", "Of these, the runs added for the analysis of the shells (methods run: r²SCAN+rVV10) used 11 vCPU-minutes.", "Of these, the runs added for the analysis of the Fermi level (methods run: r²SCAN+rVV10) used 12 vCPU-minutes.", "A calculation may also rest on runs that weren't added for it."]}}